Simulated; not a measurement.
{"formula": "Hf2TiC3", "space_group": "Pnma", "property": "Bader charges", "method": {"name": "r²SCAN, with Bader's analysis of the density", "program": "our DFT code", "known_error": "In our tests on over 100 crystals, our DFT code's and VASP's mean charges of an element differed by 0.01 e in the median, and by about 0.3 e at most, in perchlorates, where our DFT code's match a calculation with all the electrons."}, "notes": ["Sites are numbered by element in the order of the structure's list, and are given only where an element's atoms differ by 0.05 e or more.", "A Bader charge is not an oxidation state: in a salt it's usually smaller, and in an alloy it also counts how the atoms share the space.", "Our own script averages the atoms' charges, and gives any maximum of the density on a bond between two like atoms of a non-metal or metalloid to those atoms.", "Electrons between the atoms, as in an electride, count as an atom's unless the density has a maximum there.", "The values leave out spin–orbit coupling."], "structure": {"cell": {"a": 6.429, "b": 4.558, "c": 9.643}, "sites": [["Hf", "4c", 0.1248, 0.25, 0.2499], ["Hf", "4c", 0.1273, 0.25, 0.5836], ["Ti", "4c", 0.1223, 0.25, 0.9182], ["C", "4c", 0.37, 0.25, 0.0808], ["C", "4c", 0.3761, 0.25, 0.7499], ["C", "4c", 0.3809, 0.25, 0.4198]], "relaxed_in": "r²SCAN", "starting_structure": "a calculated one from the Alexandria database"}, "values": {"mean_charges_e": {"Hf": 2.05, "Ti": 1.8, "C": -1.97}, "charges_of_unlike_sites_e": {"C1": -2.01, "C2": -1.97, "C3": -1.93}, "mean_basin_volumes_Å3": {"Hf": 10.8, "Ti": 8.4, "C": 13.5}}, "ground_state": {"method": "r²SCAN", "program": "our DFT code", "energy_above_hull_meV_per_atom": 51, "magnetic_order": "none"}, "run_times": {"this_property": ["Our DFT code, r²SCAN single point with Bader charges (24 atoms, 320 k-points): 64 s on 16 vCPUs (Intel Xeon)."]}}